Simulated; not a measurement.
{"formula": "CeBiO2Cl2", "space_group": "P4mm", "property": "Bader charges", "method": {"name": "r²SCAN+U (U = 1 eV on Ce), with Bader's analysis of the density", "program": "our DFT code", "known_error": "In our tests on over 100 crystals, our DFT code's and VASP's mean charges of an element differed by 0.01 e in the median, and by about 0.3 e at most, in perchlorates, where our DFT code's match a calculation with all the electrons."}, "notes": ["A Bader charge is not an oxidation state: in a salt it's usually smaller, and in an alloy it also counts how the atoms share the space.", "Our own script averages the atoms' charges, and gives any maximum of the density on a bond between two like atoms of a non-metal or metalloid to those atoms.", "The values leave out spin–orbit coupling.", "The remaining notes are on the crystal's structure and ground state.", "The ground state's two gaps alone don't show whether spin–orbit coupling has inverted the bands.", "In our tests on UO₂, CeO₂ and CeF₃, the gap in r²SCAN+U was about 1 to 3 eV too narrow (against the measured gaps in Chen and Kaltsoyannis, J. Phys. Chem. C 126, 11426, 2022; Lukens et al., Chemical Science, 2023; and Itoh et al., Journal of Luminescence, 2009).", "With spin–orbit coupling a gap in r²SCAN+U is usually too narrow, unless the bands are inverted, so it needn't be nearer the real one than the gap without.", "r²SCAN+U can choose the wrong magnetic order, or give one to a crystal that really has none."], "caution": "The crystal's structure or ground state is in some doubt; see the notes after the results.", "structure": {"cell": {"a": 3.994, "c": 7.129}, "sites": [["Ce", "1a", 0, 0, 0], ["Bi", "1b", 0.5, 0.5, 0.3452], ["O", "2c", 0.5, 0, 0.1842], ["Cl", "1a", 0, 0, 0.5587], ["Cl", "1b", 0.5, 0.5, 0.835]], "relaxed_in": "r²SCAN+U (U = 1 eV on Ce)", "starting_structure": "a calculated one from the Open Quantum Materials Database"}, "values": {"mean_charges_e": {"Ce": 2.13, "Bi": 1.94, "O": -1.29, "Cl": -0.75}, "mean_basin_volumes_Å3": {"Ce": 17.9, "Bi": 18.8, "O": 12.3, "Cl": 26.2}}, "ground_state": {"method": "r²SCAN+U", "program": "our DFT code", "energy_above_hull_meV_per_atom": 8, "magnetic_order": "ferromagnetic", "kind_of_order_is_decided_in_this_method": false}, "notes_on_the_results": {"notes": ["The remaining notes are on the crystal's structure and ground state.", "The magnetic order is undecided, since the lowest states are too close to rank with confidence.", "An order of the f orbitals strains the crystal by up to 0.2%, which is averaged out in the structure that is given."]}, "run_times": {"this_property": ["Our DFT code, r²SCAN+U single point with Bader charges (6 atoms, 336 k-points, spin-polarised): 2.2 min on 4 vCPUs (Intel Xeon)."]}}